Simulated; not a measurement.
{"material": "amorphous La₂O₃", "nominal_atomic_percent": {"La": 40.0, "O": 60.0}, "how_its_cells_were_made": "The learned potential PET-MAD-S 1.6 cooled 6 melts of about 100 atoms (starting temperature 3900 to 4300 K) at 85 to 280 K/ps, with its pressure corrected to DFT's, to 45% of their starting temperature, and then to 300 K in a few ps. VASP, in r²SCAN+rVV10 without spin, then relaxed each glass's atoms and volume at 0 K. Springs kept the hot anions from pairing. So fast a quench leaves more disorder than a real glass has, and the composition may really crystallise or unmix.", "cells": 6, "density": {"method": "The volume that VASP's r²SCAN+rVV10 gave after the learned potential's quench.", "known_error": "It was 4% from the measured density (root mean square) in 45 oxide glasses and dense films.", "g_per_cm3": 6.17}, "thermal_conductivity": {"method": "Calculated by the harmonic theory of Allen and Feldman, in r²SCAN+rVV10 without spin, by our plane-wave PAW DFT code. That relaxed each cell's atoms again at its volume, to 0.003 eV/Å, and found its force constants by perturbation theory, at 500 eV and Γ. They were interpolated to 4×4×4 wavevectors, with the long-ranged forces of the Born charges. A mode's diffusivity sums its couplings to the others by the heat flux, and we gave that sum's delta function a Gaussian's standard deviation of 0.73 to 0.77 meV, which is four spacings of the lower half of the modes. The modes have Bose–Einstein statistics, and the structure is frozen at every temperature. Anharmonicity, the long free paths of sound waves, any electrons' heat and a film's interfaces are left out.", "known_error": "It usually reads low, and it failed its check on films. For about 55 bulk oxide glasses at room temperature, it gave a median 0.8 of the measured value, and 0.65 to 1.1 for eight in ten. About a quarter of those were measured as diffusivities, which we multiplied by our own heat capacities. For 19 oxide and nitride films the median was 0.8 too, but that range was 0.5 to 1.6, and it predicted the changes between one laboratory's films no better than assuming none. In–Zn and In–Ga–Zn oxides read 0.45 to 0.75, and no oxide of Hf or Zr could be checked. Other temperatures are nearly unchecked, and the cold values can be much lower still, as Si₃N₄'s was at 100 K.", "numerical_tests": "In tests on three to fourteen oxide cells each, other k-points, a higher cutoff or HSE06 moved the value at 300 K by under 2%. Twice the atoms moved Al₂O₃'s by 2%, and SiO₂'s by −1 ± 8%. VASP's force constants, with our own sum, agreed within 3% in two cells.", "cautions": ["Some of these results are doubtful; see the notes after them."], "at_300_k_w_per_m_k": 0.732, "its_standard_error_over_the_cells": 0.01, "by_cell_at_300_k_w_per_m_k": {"1": 0.686, "2": 0.781, "3": 0.762, "4": 0.721, "5": 0.717, "6": 0.721}, "thermal_diffusivity_at_300_k_mm2_per_s": 0.357, "by_temperature_w_per_m_k": {"100 K": 0.454, "150 K": 0.58, "200 K": 0.655, "250 K": 0.702, "300 K": 0.732, "400 K": 0.765, "500 K": 0.782, "600 K": 0.792}, "notes_on_the_results": {"cautions": ["In cells 1, 2, 3 and 4, some interpolated modes away from Γ are imaginary, and are left out."]}}, "minimum_thermal_conductivity": {"method": "Cahill and Pohl's formula, for comparison, with the speeds of sound from Voigt's averages of VASP's r²SCAN+rVV10 elastic constants. For those a learned potential proposed how the ions follow a strain.", "known_error": "For about 75 oxides and nitrides, the value at 300 K was a median 1.0 times the measured one, and 0.7 to 1.6 for eight in ten. Such cells' Young's moduli average about a fifth under the measured ones, so the speeds are probably a tenth low.", "longitudinal_and_transverse_speeds_km_per_s": [4.18, 2.08], "at_300_k_w_per_m_k": 0.65, "at_high_temperature_w_per_m_k": 0.69}, "thermodynamics": {"method": "Our harmonic sums over the same r²SCAN+rVV10 modes of our DFT code, at constant volume.", "known_error": "They weren't checked against measurements. They leave out anharmonicity, expansion, the glass transition and the configurational entropy.", "heat_capacity_j_per_g_k": {"100 K": 0.179, "150 K": 0.246, "200 K": 0.289, "250 K": 0.315, "300 K": 0.333, "400 K": 0.352, "500 K": 0.363, "600 K": 0.368}, "vibrational_entropy_at_300_k_j_per_k_and_mole_of_atoms": 27.7, "zero_point_energy_mev_per_atom": 45.8}, "vibrations": {"method": "Our sums over the same harmonic r²SCAN+rVV10 modes and Allen–Feldman diffusivities of our DFT code, with the cells pooled. A participation ratio is 1 where all atoms share a mode's energy equally.", "known_error": "They weren't checked against measurements. In four cells of various glasses, VASP's wavenumbers agreed within about 5 cm⁻¹ (root mean square). So small a cell describes the lowest band poorly, and overstates a localised mode's participation ratio.", "columns": ["per cent of the modes", "their mean diffusivity in mm²/s", "per cent of the conductivity at 300 K", "their mean participation ratio at Γ", "per cent of the infrared intensity at Γ, by the Born charges of every cell"], "by_wavenumber_per_cm": {"0 to 50": [4.1, 0.697, 9.1, 0.25, 0.5], "50 to 100": [13.1, 0.492, 20.6, 0.29, 1.9], "100 to 150": [14.0, 0.431, 18.9, 0.33, 5.3], "150 to 200": [12.2, 0.325, 12.0, 0.41, 12.9], "200 to 250": [11.4, 0.263, 8.7, 0.39, 28.4], "250 to 300": [11.8, 0.305, 10.0, 0.37, 25.1], "300 to 350": [11.1, 0.291, 8.6, 0.35, 14.0], "350 to 400": [7.8, 0.239, 4.6, 0.31, 7.0], "400 to 450": [2.0, 0.136, 0.6, 0.23, 1.2], "450 to 500": [4.8, 0.289, 2.9, 0.32, 1.5], "500 to 550": [5.4, 0.284, 3.0, 0.28, 1.4], "550 to 600": [2.4, 0.199, 0.8, 0.17, 0.6], "600 to 650": [0.1, 0.01, 0.0, 0.04, 0.0]}}, "dielectric_response": {"method": "Perturbation theory in r²SCAN+rVV10 by our DFT code, on a shifted 2×2×2 mesh, with the ions' part from the harmonic modes at Γ. One soft mode can dominate that part in a cell, so these are medians over every cell.", "known_error": "These weren't themselves checked against measurements. In 356 oxide cells both constants were a median 2% above those of a method in VASP, whose static constant erred by about 25% against measured oxides. That one was 1.6 to 1.8 times too high for five of nine films with much La or Zr, and only 0.4 to 0.6 of the four highest measured constants, those of Nb₂O₅, SrTa₂O₆, LaLuO₃ and a bismuth borate.", "electronic_dielectric_constant": 4.29, "static_dielectric_constant": 27.7, "mean_born_charges_e": {"La": 4.03, "O": -2.68}}, "notes_on_the_results": {"remarks": ["2 of the 6 melts showed Bragg peaks at first, and ended amorphous only when cooled again, faster."]}, "run_times": ["r²SCAN+rVV10 relaxation, perturbation theory with a field and Allen–Feldman sums in our DFT code, 6 runs (100 atoms): 453 to 885 s each on 16 vCPUs (AMD EPYC)."]}